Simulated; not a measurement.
{"material": "Ba on AlGaN₂(0001)", "family": "contacts to nitride semiconductors", "design": {"semiconductor": "AlGaN2", "face": "(0001)", "contact": "Ba"}, "name": "Ba on AlGaN₂(0001)", "semiconductor": "AlGaN2", "semiconductor_face": "(0001)", "contact": "Ba", "contact_structure": "bcc", "contact_space_group": "Im-3m", "spin": "none, so any magnetic order is left out", "terminating_element": null, "segregated_element": null, "method": "Periodic cells of alternating semiconductor and contact, each with two interfaces and its own orientation of the contact, which takes the strain. The learned potential PET-MAD chose each cell's endings and arrangement. Our DFT code then relaxed all but the semiconductor's middle in r²SCAN (PAW, 480 eV). A barrier joins r²SCAN's Fermi level to the bulk's HSE06 band edges through the electrostatic potential in that middle, with spin–orbit coupling in the valence edge. It is the named face's, and the interface energy is the mean of that face's and the opposite one's. The interface energy is against the bulk semiconductor and the strained contact, whose strain energy is the learned potential's, at the chemical potentials given, which are in the middle of any range that is left free, and against the pure element for any added atoms. That with no reservoir has each cell at the potentials that favour it least, of those that the two crystals allow with the difference between the two mixed elements held as given. A relaxation has settled once its forces are under 0.12 eV/Å and the next step promises under 0.03 eV, or once they are under 0.35 eV/Å and two steps have gained under 0.03 eV.", "check_against_measurements": {"summary": "This method failed its comparison with measurements on such contacts. Against published electron barriers of 13 contacts on GaN and AlN, it was 1.16 eV off (root mean square), though studies of n-type and p-type layers differ by more than that among themselves. Within one study, the difference between two contacts was 1.00 eV off, which is worse than the 0.42 eV of predicting none. AlGaN₂, BN, most compounds and interface energies are unchecked. That comparison came before the search was made to favour stoichiometric faces, and a rerun of most of its cases was still worse than predicting none. The calculated gaps of GaN and AlN are 3.15 and 5.61 eV, against a measured 3.43 (Liu et al., MRS Proceedings) and 6.02 (Physical Review B 82, 075208, 2010). So these values are this method's, and aren't known to be a real contact's.", "properties": {}}, "notes": ["across this face the ordered alloy is a stack of pure planes, and each face is tried with only three of its four endings, so which parent compound's layer the contact meets, and a surplus of up to a plane, needn't be a preference", "on this polar face the barrier is rough, as the potential's slope in the semiconductor's middle is followed in a straight line to the face", "every interface is clean and at 0 K; the search lets the outer 3 to 4 Å of each crystal mix, which for a reactive metal can take up most or all of the contact, as that may be only 11 Å thick", "the search is short and can miss the lowest arrangement, and the barriers have no image lowering or band bending", "the k-mesh is shifted to leave out the zone's centre, so states at a band's very edge aren't sampled; a negative barrier means that the Fermi level lies in the band, and its size is rough", "VASP supplied the band edges' small steps from the k-mesh to the true extrema, and the spin–orbit shift", "the two mixed elements' chemical potentials differ as the energies of formation of AlN and GaN do, or as nearly as the contact allows", "in choosing the cells, any more or less N than a stoichiometric face has was priced at whichever end of the semiconductor's range of chemical potentials favours it least", "AlGaN₂ is an ordered crystal, which stands for the alloy with equal parts", "the search could add or remove outer atoms, so the element that meets the contact needn't be the one that usually ends this face"], "caution": "Some of these results are doubtful; see the notes after them.", "electron_barrier_eV": 1.22, "hole_barrier_eV": 2.96, "hse06_band_gap_eV": 4.18, "interface_energy_J_per_m2": 0.57, "interface_energy_with_no_reservoir_J_per_m2": 0.63, "values_are": "means over the cells", "cells_without_a_result": 0, "barrier_standard_error_eV": 0.32, "barrier_standard_error_is": "from these cells' scatter", "chemical_potentials_against_the_elements_eV": {"Al": -2.6, "Ga": -0.65, "N": -0.65, "Ba": 0.0}, "cells": [{"contact_face": "(110)", "contact_strains_percent": [-0.1, -5.4], "area_angstrom2": 68.5, "formula": "Al32Ba20Ga40N73", "electron_barrier_eV": 1.3, "hole_barrier_eV": 2.88, "interface_energy_J_per_m2": 0.55, "rough_electron_barrier_at_the_opposite_face_eV": 2.72, "k_mesh": [4, 4, 1], "largest_force_eV_per_angstrom": 0.138, "relaxation_settled": true, "thickest_mixed_layer_angstrom": 1.3, "contact_atoms": 20, "contact_atoms_over_3.6_angstrom_from_the_semiconductors": 12, "structure_from_the_learned_potential": {"lattice_angstrom": [[-1.573, 8.172, 0.0], [-7.864, -2.724, 0.0], [-2.36, -2.41, 39.974]], "species": ["Ba", "Ba", "Ba", "Ba", "N", "N", "N", "N", "N", "N", "N", "N", "Ga", "Ga", "Ga", "Ga", "Ga", "Ga", "Ga", "Ga", "N", "N", "N", "N", "N", "N", "N", "N", "Al", "Al", "Al", "Al", "Al", "Al", "Al", "Al", "N", "N", "N", "N", "N", "N", "N", "N", "Ga", "Ga", "Ga", "Ga", "Ga", "Ga", "Ga", "Ga", "N", "N", "N", "N", "N", "N", "N", "N", "Al", "Al", "Al", "Al", "Al", "Al", "Al", "Al", "N", "N", "N", "N", "N", "N", "N", "N", "Ga", "Ga", "Ga", "Ga", "Ga", "Ga", "Ga", "Ga", "N", "N", "N", "N", "N", "N", "N", "N", "Al", "Al", "Al", "Al", "Al", "Al", "Al", "Al", "N", "N", "N", "N", "N", "N", "N", "N", "Ga", "Ga", "Ga", "Ga", "Ga", "Ga", "Ga", "Ga", "Al", "Al", "N", "N", "N", "N", "N", "N", "N", "N", "Al", "Al", "Al", "Al", "Al", "Al", "Ga", "Ga", "Ga", "Ga", "N", "N", "N", "Ga", "N", "N", "N", "N", "Ga", "N", "Ga", "Ba", "Ba", "N", "Ba", "Ba", "Ga", "Ba", "Ba", "Ba", "Ba", "Ba", "Ba", "Ba", "Ba", "Ba", "Ba", "Ba", "Ba"], "cartesian_positions_angstrom": [[-4.961, 5.461, -12.617], [-8.991, 3.438, -12.521], [-1.263, 1.432, -12.539], [-5.144, 1.011, -12.501], [-3.158, 0.012, -10.723], [-7.86, -2.722, -10.625], [-3.149, 5.436, -10.628], [-4.745, 2.721, -10.568], [-6.266, 5.433, -10.496], [-6.294, 0.019, -10.508], [-7.878, 2.735, -10.476], [-1.558, 2.708, -10.468], [-3.168, 7.267, -9.929], [-4.706, -0.911, -9.879], [-3.169, 1.817, -9.871], [-1.599, 4.514, -9.842], [-7.849, 4.58, -9.834], [-7.814, -0.911, -9.807], [-6.328, 1.845, -9.796], [-4.694, 4.49, -9.797], [-3.152, 7.266, -7.943], [-4.706, -0.904, -7.909], [-3.154, 1.805, -7.906], [-1.583, 4.542, -7.882], [-7.868, 4.549, -7.88], [-7.856, -0.916, -7.867], [-4.708, 4.532, -7.865], [-6.293, 1.82, -7.855], [-1.578, 2.72, -7.329], [-3.142, -0.004, -7.328], [-6.29, 5.454, -7.321], [-7.874, 2.729, -7.313], [-6.28, -0.003, -7.312], [-3.142, 5.459, -7.318], [-1.583, 8.166, -7.319], [-4.714, 2.714, -7.299], [-6.288, -0.002, -5.423], [-7.867, 2.725, -5.422], [-3.144, -0.001, -5.434], [-4.716, 2.723, -5.415], [-6.292, 5.45, -5.429], [-0.007, -0.004, -5.428], [-1.576, 2.723, -5.433], [-3.147, 5.455, -5.427], [-7.866, -0.908, -4.764], [-1.576, 4.54, -4.762], [-4.716, -0.908, -4.759], [-6.293, 1.816, -4.759], [-7.866, 4.542, -4.761], [-3.148, 7.265, -4.755], [-3.143, 1.814, -4.758], [-4.719, 4.543, -4.76], [-7.864, -0.908, -2.798], [-1.573, 4.54, -2.798], [-4.718, -0.908, -2.798], [-6.291, 1.816, -2.798], [-7.864, 4.54, -2.798], [-3.145, 7.264, -2.798], [-3.145, 1.816, -2.798], [-4.718, 4.54, -2.798], [-6.291, 0.0, -2.226], [-7.864, 2.724, -2.226], [-3.145, 0.0, -2.226], [-4.718, 2.724, -2.226], [-6.291, 5.448, -2.226], [0.0, 0.0, -2.226], [-1.573, 2.724, -2.226], [-3.145, 5.448, -2.226], [-6.291, 0.0, -0.334], [-7.864, 2.724, -0.334], [-3.145, 0.0, -0.334], [-4.718, 2.724, -0.334], [-6.291, 5.448, -0.334], [0.0, 0.0, -0.334], [-1.573, 2.724, -0.334], [-3.145, 5.448, -0.334], [-7.864, -0.908, 0.334], [-1.573, 4.54, 0.334], [-4.718, -0.908, 0.334], [-6.291, 1.816, 0.334], [-7.864, 4.54, 0.334], [-3.145, 7.264, 0.334], [-3.145, 1.816, 0.334], [-4.718, 4.54, 0.334], [-7.864, -0.908, 2.3], [-1.573, 4.54, 2.3], [-4.718, -0.908, 2.3], [-6.291, 1.816, 2.3], [-7.864, 4.54, 2.3], [-3.145, 7.264, 2.3], [-3.145, 1.816, 2.3], [-4.718, 4.54, 2.3], [-6.291, 0.0, 2.872], [-7.864, 2.724, 2.872], [-3.145, 0.0, 2.872], [-4.718, 2.724, 2.872], [-6.291, 5.448, 2.872], [0.0, 0.0, 2.872], [-1.573, 2.724, 2.872], [-3.145, 5.448, 2.872], [-6.295, -0.001, 4.806], [-7.866, 2.724, 4.759], [-3.152, -0.002, 4.785], [-4.717, 2.725, 4.768], [-6.286, 5.453, 4.795], [-0.006, 0.01, 4.779], [-1.572, 2.724, 4.781], [-3.146, 5.441, 4.772], [-7.876, -0.907, 5.433], [-1.566, 4.544, 5.419], [-4.716, -0.904, 5.421], [-6.293, 1.838, 5.417], [-7.873, 4.532, 5.395], [-3.146, 7.255, 5.401], [-3.151, 1.822, 5.416], [-4.708, 4.529, 5.425], [-6.316, 5.374, 7.877], [-1.646, 2.776, 7.959], [-7.878, 4.526, 7.35], [-6.291, 1.849, 7.371], [-3.131, 7.249, 7.372], [-4.701, -0.899, 7.508], [-4.705, 4.521, 7.42], [-1.566, 4.55, 7.382], [-7.89, -0.908, 7.493], [-3.147, 1.814, 7.388], [-3.12, 5.448, 7.948], [-3.054, 0.036, 7.944], [-6.314, 0.089, 7.922], [-9.431, 5.382, 7.938], [-7.856, 2.729, 8.008], [-4.72, 2.683, 8.019], [-4.716, -0.911, 9.806], [-4.724, 4.509, 10.227], [-1.499, 4.618, 10.616], [-7.88, -0.896, 9.929], [-7.891, 2.802, 9.841], [-3.134, 5.445, 9.864], [-6.292, 0.011, 9.86], [-3.152, 1.82, 10.773], [-4.641, 2.699, 9.894], [-1.629, 8.143, 9.882], [-3.083, -0.017, 9.888], [-1.606, 2.776, 9.899], [-3.135, 7.19, 10.638], [-6.34, 5.4, 9.828], [-7.918, 4.53, 10.671], [-6.346, 1.913, 11.714], [-3.404, 4.171, 13.296], [-3.081, 6.981, 12.632], [-4.004, -1.014, 12.849], [-0.675, 1.177, 13.067], [-9.002, 3.524, 12.918], [-2.981, 6.72, 16.151], [-8.15, 0.752, 16.428], [-7.033, 5.113, 16.218], [-4.163, 1.767, 16.45], [-3.627, 4.292, 19.839], [-0.884, 0.842, 19.839], [-7.567, 2.923, 19.96], [-4.818, -0.518, 19.839], [-4.371, 1.827, 23.404], [-2.94, 6.66, 23.494], [-8.322, 0.486, 23.386], [-6.938, 5.402, 23.338]]}, "structure_relaxed_in_r2scan": {"lattice_angstrom": [[-1.573, 8.172, 0.0], [-7.864, -2.724, 0.0], [-2.956, -2.271, 40.381]], "species": ["Ba", "Ba", "Ba", "Ba", "N", "N", "N", "N", "N", "N", "N", "N", "Ga", "Ga", "Ga", "Ga", "Ga", "Ga", "Ga", "Ga", "N", "N", "N", "N", "N", "N", "N", "N", "Al", "Al", "Al", "Al", "Al", "Al", "Al", "Al", "N", "N", "N", "N", "N", "N", "N", "N", "Ga", "Ga", "Ga", "Ga", "Ga", "Ga", "Ga", "Ga", "N", "N", "N", "N", "N", "N", "N", "N", "Al", "Al", "Al", "Al", "Al", "Al", "Al", "Al", "N", "N", "N", "N", "N", "N", "N", "N", "Ga", "Ga", "Ga", "Ga", "Ga", "Ga", "Ga", "Ga", "N", "N", "N", "N", "N", "N", "N", "N", "Al", "Al", "Al", "Al", "Al", "Al", "Al", "Al", "N", "N", "N", "N", "N", "N", "N", "N", "Ga", "Ga", "Ga", "Ga", "Ga", "Ga", "Ga", "Ga", "Al", "Al", "N", "N", "N", "N", "N", "N", "N", "N", "Al", "Al", "Al", "Al", "Al", "Al", "Ga", "Ga", "Ga", "Ga", "N", "N", "N", "Ga", "N", "N", "N", "N", "Ga", "N", "Ga", "Ba", "Ba", "N", "Ba", "Ba", "Ga", "Ba", "Ba", "Ba", "Ba", "Ba", "Ba", "Ba", "Ba", "Ba", "Ba", "Ba", "Ba"], "cartesian_positions_angstrom": [[-4.977, 5.439, -12.614], [-9.038, 3.428, -12.518], [-1.241, 1.442, -12.552], [-5.151, 1.026, -12.513], [-3.163, 0.016, -10.706], [-7.863, -2.72, -10.612], [-3.154, 5.434, -10.605], [-4.75, 2.728, -10.55], [-6.269, 5.435, -10.476], [-6.301, 0.021, -10.499], [-7.882, 2.733, -10.474], [-1.561, 2.71, -10.462], [-3.174, 7.27, -9.936], [-4.714, -0.908, -9.888], [-3.172, 1.821, -9.882], [-1.6, 4.514, -9.845], [-7.854, 4.577, -9.843], [-7.82, -0.909, -9.812], [-6.331, 1.846, -9.802], [-4.699, 4.495, -9.793], [-3.156, 7.268, -7.929], [-4.71, -0.901, -7.896], [-3.156, 1.805, -7.896], [-1.586, 4.543, -7.871], [-7.874, 4.549, -7.872], [-7.86, -0.915, -7.859], [-4.712, 4.534, -7.851], [-6.297, 1.822, -7.846], [-1.582, 2.721, -7.332], [-3.146, -0.002, -7.33], [-6.295, 5.456, -7.327], [-7.876, 2.73, -7.316], [-6.284, -0.001, -7.317], [-3.146, 5.46, -7.319], [-1.586, 8.166, -7.322], [-4.717, 2.715, -7.303], [-6.29, -0.002, -5.415], [-7.868, 2.726, -5.414], [-3.144, -0.001, -5.424], [-4.716, 2.723, -5.407], [-6.293, 5.45, -5.421], [-0.008, -0.003, -5.419], [-1.576, 2.724, -5.424], [-3.148, 5.455, -5.418], [-7.867, -0.908, -4.772], [-1.576, 4.54, -4.769], [-4.717, -0.908, -4.767], [-6.294, 1.816, -4.767], [-7.867, 4.542, -4.769], [-3.149, 7.266, -4.762], [-3.144, 1.814, -4.766], [-4.72, 4.543, -4.768], [-7.864, -0.908, -2.798], [-1.573, 4.54, -2.798], [-4.718, -0.908, -2.798], [-6.291, 1.816, -2.798], [-7.864, 4.54, -2.798], [-3.145, 7.264, -2.798], [-3.145, 1.816, -2.798], [-4.718, 4.54, -2.798], [-6.291, 0.0, -2.226], [-7.864, 2.724, -2.226], [-3.145, 0.0, -2.226], [-4.718, 2.724, -2.226], [-6.291, 5.448, -2.226], [0.0, 0.0, -2.226], [-1.573, 2.724, -2.226], [-3.145, 5.448, -2.226], [-6.291, 0.0, -0.334], [-7.864, 2.724, -0.334], [-3.145, 0.0, -0.334], [-4.718, 2.724, -0.334], [-6.291, 5.448, -0.334], [0.0, 0.0, -0.334], [-1.573, 2.724, -0.334], [-3.145, 5.448, -0.334], [-7.864, -0.908, 0.334], [-1.573, 4.54, 0.334], [-4.718, -0.908, 0.334], [-6.291, 1.816, 0.334], [-7.864, 4.54, 0.334], [-3.145, 7.264, 0.334], [-3.145, 1.816, 0.334], [-4.718, 4.54, 0.334], [-7.864, -0.908, 2.3], [-1.573, 4.54, 2.3], [-4.718, -0.908, 2.3], [-6.291, 1.816, 2.3], [-7.864, 4.54, 2.3], [-3.145, 7.264, 2.3], [-3.145, 1.816, 2.3], [-4.718, 4.54, 2.3], [-6.291, 0.0, 2.872], [-7.864, 2.724, 2.872], [-3.145, 0.0, 2.872], [-4.718, 2.724, 2.872], [-6.291, 5.448, 2.872], [0.0, 0.0, 2.872], [-1.573, 2.724, 2.872], [-3.145, 5.448, 2.872], [-6.295, -0.003, 4.791], [-7.869, 2.722, 4.755], [-3.152, -0.002, 4.775], [-4.719, 2.724, 4.756], [-6.29, 5.452, 4.777], [-0.008, 0.007, 4.77], [-1.574, 2.723, 4.773], [-3.147, 5.444, 4.761], [-7.877, -0.908, 5.436], [-1.574, 4.545, 5.428], [-4.716, -0.908, 5.433], [-6.292, 1.835, 5.423], [-7.871, 4.533, 5.405], [-3.149, 7.253, 5.415], [-3.156, 1.82, 5.423], [-4.712, 4.531, 5.428], [-6.305, 5.371, 7.915], [-1.646, 2.767, 7.957], [-7.88, 4.533, 7.349], [-6.298, 1.853, 7.365], [-3.146, 7.244, 7.372], [-4.711, -0.9, 7.459], [-4.718, 4.525, 7.379], [-1.586, 4.55, 7.378], [-7.889, -0.906, 7.448], [-3.159, 1.816, 7.376], [-3.158, 5.432, 7.992], [-3.078, 0.033, 7.953], [-6.311, 0.084, 7.922], [-9.442, 5.386, 7.943], [-7.87, 2.732, 8.009], [-4.726, 2.715, 8.047], [-4.727, -0.924, 9.876], [-4.749, 4.51, 10.598], [-1.548, 4.623, 10.58], [-7.878, -0.896, 9.978], [-7.929, 2.81, 9.83], [-3.169, 5.44, 9.872], [-6.298, 0.021, 9.837], [-3.166, 1.832, 10.736], [-4.63, 2.736, 9.875], [-1.639, 8.148, 9.859], [-3.099, -0.01, 9.883], [-1.606, 2.765, 9.881], [-3.147, 7.184, 10.634], [-6.35, 5.398, 9.821], [-7.927, 4.547, 10.644], [-6.33, 1.945, 11.669], [-3.334, 4.092, 13.428], [-3.026, 7.016, 12.615], [-3.976, -1.146, 12.923], [-0.687, 1.179, 13.117], [-8.996, 3.592, 12.956], [-2.897, 6.667, 16.261], [-8.027, 0.768, 16.513], [-6.966, 5.126, 16.474], [-3.979, 1.748, 16.83], [-3.448, 4.285, 20.075], [-0.737, 0.803, 19.982], [-7.427, 2.945, 20.115], [-4.74, -0.566, 20.056], [-4.124, 1.845, 23.568], [-2.906, 6.684, 23.667], [-8.081, 0.51, 23.596], [-6.849, 5.289, 23.55]]}}, {"contact_face": "(211)", "contact_strains_percent": [0.6, -5.2], "area_angstrom2": 60.0, "formula": "Al28Ba13Ga35N63", "electron_barrier_eV": 1.73, "hole_barrier_eV": 2.46, "interface_energy_J_per_m2": 0.63, "rough_electron_barrier_at_the_opposite_face_eV": 1.87, "k_mesh": [4, 4, 1], "largest_force_eV_per_angstrom": 0.255, "relaxation_settled": true, "thickest_mixed_layer_angstrom": 1.1, "contact_atoms": 13, "contact_atoms_over_3.6_angstrom_from_the_semiconductors": 4, "structure_from_the_learned_potential": {"lattice_angstrom": [[-1.573, 8.172, 0.0], [-6.291, -5.448, 0.0], [2.095, -2.398, 35.877]], "species": ["Ba", "Ba", "Ba", "Ba", "N", "N", "N", "N", "N", "N", "N", "Ga", "Ga", "Ga", "Ga", "Ga", "Ga", "Ga", "N", "N", "N", "N", "N", "N", "N", "Al", "Al", "Al", "Al", "Al", "Al", "Al", "N", "N", "N", "N", "N", "N", "N", "Ga", "Ga", "Ga", "Ga", "Ga", "Ga", "Ga", "N", "N", "N", "N", "N", "N", "N", "Al", "Al", "Al", "Al", "Al", "Al", "Al", "N", "N", "N", "N", "N", "N", "N", "Ga", "Ga", "Ga", "Ga", "Ga", "Ga", "Ga", "N", "N", "N", "N", "N", "N", "N", "Al", "Al", "Al", "Al", "Al", "Al", "Al", "N", "N", "N", "N", "N", "N", "N", "Ga", "Ga", "Ga", "Ga", "Ga", "Ga", "Ga", "Al", "Al", "N", "N", "N", "N", "N", "N", "N", "Al", "Al", "Al", "Al", "Al", "N", "N", "Ga", "Ga", "Ga", "N", "Ga", "N", "N", "N", "Ga", "Ga", "N", "Ba", "Ba", "Ba", "Ga", "Ba", "Ba", "Ba", "Ba", "Ba", "Ba"], "cartesian_positions_angstrom": [[-3.05, 1.784, -12.685], [-6.566, -1.153, -12.664], [-2.667, -1.928, -12.518], [-6.618, 3.221, -12.527], [-4.719, -2.725, -10.726], [-1.6, 2.742, -10.634], [-4.717, 2.688, -10.616], [-3.124, 0.016, -10.613], [-6.302, -0.009, -10.518], [-3.151, 5.457, -10.481], [-7.852, 2.726, -10.472], [-4.693, -0.907, -9.898], [-6.315, -3.59, -9.89], [-4.732, 4.498, -9.874], [-1.61, 4.539, -9.824], [-6.274, 1.772, -9.814], [-1.55, -0.873, -9.813], [-3.151, 1.818, -9.782], [-4.707, -0.915, -7.93], [-6.292, -3.614, -7.924], [-4.732, 4.53, -7.918], [-3.144, 1.817, -7.867], [-1.576, 4.532, -7.88], [-6.281, 1.811, -7.874], [-1.577, -0.901, -7.873], [-6.287, -5.438, -7.326], [-3.154, 5.446, -7.323], [-6.285, -0.011, -7.321], [-4.72, -2.723, -7.329], [-3.15, -0.01, -7.302], [-4.725, 2.728, -7.297], [-1.563, 2.726, -7.299], [-4.719, -2.723, -5.44], [-6.29, -0.004, -5.433], [-3.152, -0.0, -5.423], [-4.718, 2.728, -5.42], [0.001, 0.005, -5.436], [-1.572, 2.721, -5.421], [-3.15, 5.447, -5.435], [-6.288, -3.632, -4.755], [-1.575, 4.542, -4.759], [-4.722, -0.91, -4.754], [-6.293, 1.815, -4.76], [-1.572, -0.907, -4.761], [-3.146, 1.816, -4.752], [-4.72, 4.545, -4.755], [-6.291, -3.632, -2.798], [-1.573, 4.54, -2.798], [-4.718, -0.908, -2.798], [-6.291, 1.816, -2.798], [-1.573, -0.908, -2.798], [-3.145, 1.816, -2.798], [-4.718, 4.54, -2.798], [-4.718, -2.724, -2.226], [-6.291, 0.0, -2.226], [-3.145, 0.0, -2.226], [-4.718, 2.724, -2.226], [0.0, 0.0, -2.226], [-1.573, 2.724, -2.226], [-3.145, 5.448, -2.226], [-4.718, -2.724, -0.334], [-6.291, 0.0, -0.334], [-3.145, 0.0, -0.334], [-4.718, 2.724, -0.334], [0.0, 0.0, -0.334], [-1.573, 2.724, -0.334], [-3.145, 5.448, -0.334], [-6.291, -3.632, 0.334], [-1.573, 4.54, 0.334], [-4.718, -0.908, 0.334], [-6.291, 1.816, 0.334], [-1.573, -0.908, 0.334], [-3.145, 1.816, 0.334], [-4.718, 4.54, 0.334], [-6.291, -3.632, 2.3], [-1.573, 4.54, 2.3], [-4.718, -0.908, 2.3], [-6.291, 1.816, 2.3], [-1.573, -0.908, 2.3], [-3.145, 1.816, 2.3], [-4.718, 4.54, 2.3], [-4.718, -2.724, 2.872], [-6.291, 0.0, 2.872], [-3.145, 0.0, 2.872], [-4.718, 2.724, 2.872], [0.0, 0.0, 2.872], [-1.573, 2.724, 2.872], [-3.145, 5.448, 2.872], [-4.717, -2.731, 4.9], [-6.304, 0.012, 4.758], [-3.125, 0.014, 4.759], [-4.712, 2.706, 4.773], [-0.015, -0.011, 4.777], [-1.594, 2.73, 4.778], [-3.134, 5.456, 4.766], [-6.359, -3.663, 5.383], [-1.57, 4.546, 5.429], [-4.71, -0.825, 5.367], [-6.297, 1.824, 5.423], [-1.589, -0.915, 5.451], [-3.147, 1.806, 5.466], [-4.646, 4.499, 5.39], [-4.703, -2.707, 7.348], [-3.106, 5.478, 8.011], [-4.71, -0.884, 7.34], [-6.293, 1.804, 7.373], [-3.153, 1.798, 7.425], [-1.586, 4.548, 7.379], [-6.301, -3.63, 7.464], [-1.586, -0.905, 7.414], [-4.687, 4.538, 7.437], [-6.284, -0.024, 7.929], [-7.864, 2.677, 7.952], [-1.64, 2.764, 8.015], [-4.725, 2.681, 8.005], [-3.164, -0.012, 8.08], [-6.25, -0.029, 9.778], [-1.488, 2.831, 9.874], [-6.222, -3.558, 10.011], [-1.596, -0.822, 10.704], [-1.466, 4.597, 10.663], [-4.824, 2.786, 9.857], [-4.752, 4.589, 10.198], [-3.216, -0.154, 9.922], [-7.86, 2.737, 9.856], [-3.108, 5.465, 9.96], [-6.293, 1.748, 10.507], [-4.775, -0.837, 10.794], [-4.731, -2.787, 10.82], [-3.157, 1.837, 11.612], [-5.68, -4.653, 13.002], [-3.499, 5.735, 13.417], [-6.402, 0.308, 12.764], [-4.11, 0.877, 15.275], [-7.155, -1.712, 15.534], [-4.658, 5.224, 18.118], [-7.637, 2.415, 17.106], [-2.985, 1.417, 19.298], [-6.561, -0.805, 19.572]]}, "structure_relaxed_in_r2scan": {"lattice_angstrom": [[-1.573, 8.172, 0.0], [-6.291, -5.448, 0.0], [2.451, -2.09, 35.607]], "species": ["Ba", "Ba", "Ba", "Ba", "N", "N", "N", "N", "N", "N", "N", "Ga", "Ga", "Ga", "Ga", "Ga", "Ga", "Ga", "N", "N", "N", "N", "N", "N", "N", "Al", "Al", "Al", "Al", "Al", "Al", "Al", "N", "N", "N", "N", "N", "N", "N", "Ga", "Ga", "Ga", "Ga", "Ga", "Ga", "Ga", "N", "N", "N", "N", "N", "N", "N", "Al", "Al", "Al", "Al", "Al", "Al", "Al", "N", "N", "N", "N", "N", "N", "N", "Ga", "Ga", "Ga", "Ga", "Ga", "Ga", "Ga", "N", "N", "N", "N", "N", "N", "N", "Al", "Al", "Al", "Al", "Al", "Al", "Al", "N", "N", "N", "N", "N", "N", "N", "Ga", "Ga", "Ga", "Ga", "Ga", "Ga", "Ga", "Al", "Al", "N", "N", "N", "N", "N", "N", "N", "Al", "Al", "Al", "Al", "Al", "N", "N", "Ga", "Ga", "Ga", "N", "Ga", "N", "N", "N", "Ga", "Ga", "N", "Ba", "Ba", "Ba", "Ga", "Ba", "Ba", "Ba", "Ba", "Ba", "Ba"], "cartesian_positions_angstrom": [[-3.135, 1.814, -12.76], [-6.555, -1.216, -12.689], [-2.674, -1.882, -12.502], [-6.644, 3.224, -12.512], [-4.713, -2.725, -10.696], [-1.595, 2.738, -10.622], [-4.715, 2.691, -10.598], [-3.118, 0.018, -10.596], [-6.296, -0.008, -10.508], [-3.148, 5.459, -10.465], [-7.848, 2.727, -10.454], [-4.693, -0.902, -9.901], [-6.313, -3.589, -9.888], [-4.727, 4.501, -9.878], [-1.6, 4.54, -9.838], [-6.268, 1.772, -9.816], [-1.549, -0.875, -9.81], [-3.14, 1.82, -9.804], [-4.705, -0.914, -7.915], [-6.289, -3.614, -7.908], [-4.731, 4.532, -7.905], [-3.141, 1.818, -7.87], [-1.573, 4.533, -7.874], [-6.28, 1.812, -7.863], [-1.575, -0.899, -7.86], [-6.284, -5.437, -7.326], [-3.151, 5.446, -7.328], [-6.284, -0.011, -7.323], [-4.717, -2.721, -7.327], [-3.148, -0.005, -7.307], [-4.72, 2.728, -7.303], [-1.563, 2.728, -7.305], [-4.717, -2.723, -5.429], [-6.288, -0.004, -5.425], [-3.149, 0.001, -5.417], [-4.715, 2.727, -5.415], [0.003, 0.005, -5.427], [-1.57, 2.721, -5.415], [-3.147, 5.447, -5.428], [-6.286, -3.632, -4.758], [-1.573, 4.541, -4.763], [-4.719, -0.91, -4.757], [-6.29, 1.815, -4.764], [-1.57, -0.907, -4.766], [-3.144, 1.816, -4.756], [-4.718, 4.544, -4.759], [-6.291, -3.632, -2.798], [-1.573, 4.54, -2.798], [-4.718, -0.908, -2.798], [-6.291, 1.816, -2.798], [-1.573, -0.908, -2.798], [-3.145, 1.816, -2.798], [-4.718, 4.54, -2.798], [-4.718, -2.724, -2.226], [-6.291, 0.0, -2.226], [-3.145, 0.0, -2.226], [-4.718, 2.724, -2.226], [0.0, 0.0, -2.226], [-1.573, 2.724, -2.226], [-3.145, 5.448, -2.226], [-4.718, -2.724, -0.334], [-6.291, 0.0, -0.334], [-3.145, 0.0, -0.334], [-4.718, 2.724, -0.334], [0.0, 0.0, -0.334], [-1.573, 2.724, -0.334], [-3.145, 5.448, -0.334], [-6.291, -3.632, 0.334], [-1.573, 4.54, 0.334], [-4.718, -0.908, 0.334], [-6.291, 1.816, 0.334], [-1.573, -0.908, 0.334], [-3.145, 1.816, 0.334], [-4.718, 4.54, 0.334], [-6.291, -3.632, 2.3], [-1.573, 4.54, 2.3], [-4.718, -0.908, 2.3], [-6.291, 1.816, 2.3], [-1.573, -0.908, 2.3], [-3.145, 1.816, 2.3], [-4.718, 4.54, 2.3], [-4.718, -2.724, 2.872], [-6.291, 0.0, 2.872], [-3.145, 0.0, 2.872], [-4.718, 2.724, 2.872], [0.0, 0.0, 2.872], [-1.573, 2.724, 2.872], [-3.145, 5.448, 2.872], [-4.716, -2.735, 4.779], [-6.29, -0.002, 4.759], [-3.137, 0.003, 4.757], [-4.708, 2.728, 4.766], [-0.003, 0.008, 4.773], [-1.569, 2.718, 4.773], [-3.151, 5.453, 4.762], [-6.293, -3.63, 5.447], [-1.581, 4.541, 5.411], [-4.704, -0.904, 5.408], [-6.285, 1.82, 5.407], [-1.577, -0.907, 5.436], [-3.145, 1.808, 5.443], [-4.706, 4.536, 5.443], [-4.679, -2.676, 7.928], [-3.113, 5.472, 7.997], [-4.693, -0.899, 7.35], [-6.284, 1.81, 7.353], [-3.151, 1.807, 7.397], [-1.588, 4.549, 7.357], [-6.289, -3.628, 7.47], [-1.569, -0.906, 7.396], [-4.693, 4.542, 7.429], [-6.281, -0.016, 7.881], [-7.852, 2.669, 7.949], [-1.638, 2.765, 7.991], [-4.72, 2.689, 7.996], [-3.138, 0.004, 8.049], [-6.274, -0.022, 9.716], [-1.55, 2.81, 9.87], [-6.309, -3.623, 9.972], [-1.585, -0.879, 10.742], [-1.463, 4.582, 10.626], [-4.802, 2.725, 9.861], [-4.684, 4.519, 10.273], [-3.144, -0.111, 9.892], [-7.855, 2.685, 9.877], [-3.086, 5.452, 9.939], [-6.276, 1.709, 10.535], [-4.748, -0.864, 10.566], [-4.697, -2.685, 9.869], [-3.142, 1.808, 11.628], [-5.661, -4.822, 13.096], [-3.508, 5.877, 13.693], [-6.335, 0.094, 12.707], [-4.317, 1.053, 15.378], [-7.006, -1.826, 15.456], [-4.654, 5.308, 18.073], [-7.794, 2.593, 17.824], [-3.716, 1.321, 19.229], [-6.919, -1.274, 19.394]]}}, {"contact_face": "(211)", "contact_strains_percent": [0.6, -5.2], "area_angstrom2": 60.0, "formula": "Al28Ba13Ga36N65", "electron_barrier_eV": 0.64, "hole_barrier_eV": 3.54, "interface_energy_J_per_m2": 0.55, "rough_electron_barrier_at_the_opposite_face_eV": 2.28, "k_mesh": [4, 4, 1], "largest_force_eV_per_angstrom": 0.195, "relaxation_settled": true, "thickest_mixed_layer_angstrom": 2.0, "contact_atoms": 13, "contact_atoms_over_3.6_angstrom_from_the_semiconductors": 3, "structure_from_the_learned_potential": {"lattice_angstrom": [[-1.573, 8.172, 0.0], [-6.291, -5.448, 0.0], [-2.804, -1.838, 36.333]], "species": ["N", "Ba", "Ba", "Ba", "Ba", "N", "N", "N", "N", "N", "N", "N", "Ga", "Ga", "Ga", "Ga", "Ga", "Ga", "Ga", "N", "N", "N", "N", "N", "N", "N", "Al", "Al", "Al", "Al", "Al", "Al", "Al", "N", "N", "N", "N", "N", "N", "N", "Ga", "Ga", "Ga", "Ga", "Ga", "Ga", "Ga", "N", "N", "N", "N", "N", "N", "N", "Al", "Al", "Al", "Al", "Al", "Al", "Al", "N", "N", "N", "N", "N", "N", "N", "Ga", "Ga", "Ga", "Ga", "Ga", "Ga", "Ga", "N", "N", "N", "N", "N", "N", "N", "Al", "Al", "Al", "Al", "Al", "Al", "Al", "N", "N", "N", "N", "N", "N", "N", "Ga", "Ga", "Ga", "Ga", "Ga", "Ga", "Ga", "Al", "N", "N", "N", "N", "N", "N", "N", "Al", "Al", "Al", "Al", "Al", "Al", "Ga", "Ga", "Ga", "N", "N", "N", "N", "N", "Ga", "N", "N", "Ga", "Ga", "Ga", "Ba", "Ba", "Ga", "Ba", "N", "Ba", "Ba", "Ba", "Ba", "Ba", "Ba"], "cartesian_positions_angstrom": [[-6.368, -4.946, -14.576], [-1.532, -0.685, -12.785], [-4.755, -4.056, -12.682], [-5.056, 0.427, -12.486], [-2.586, 3.656, -12.479], [-4.712, 2.714, -10.735], [-0.022, 0.012, -10.629], [-3.114, 5.449, -10.609], [-3.163, -0.022, -10.599], [-4.73, -2.725, -10.504], [-1.584, 2.74, -10.476], [-6.284, -0.009, -10.472], [-6.319, 1.854, -9.889], [-4.698, 4.551, -9.892], [-3.164, 1.784, -9.876], [-6.316, -3.63, -9.857], [-1.575, -0.918, -9.822], [-1.551, 4.574, -9.781], [-4.7, -0.962, -9.793], [-6.289, 1.831, -7.924], [-4.707, 4.531, -7.922], [-3.159, 1.809, -7.914], [-1.573, -0.91, -7.886], [-6.296, -3.64, -7.889], [-1.574, 4.548, -7.854], [-4.711, -0.911, -7.858], [-1.578, 2.717, -7.325], [-6.284, 0.013, -7.315], [-4.718, -2.739, -7.324], [-4.718, 2.725, -7.328], [-6.287, -5.444, -7.315], [-3.152, 5.444, -7.304], [-3.146, 0.004, -7.305], [-4.718, -2.729, -5.432], [-6.29, 0.006, -5.427], [-3.143, 0.003, -5.422], [-4.72, 2.725, -5.436], [0.0, -0.003, -5.428], [-1.577, 2.722, -5.432], [-3.152, 5.449, -5.421], [-6.293, -3.632, -4.763], [-1.573, 4.54, -4.764], [-4.718, -0.91, -4.764], [-6.29, 1.818, -4.758], [-1.572, -0.907, -4.756], [-3.147, 1.82, -4.759], [-4.722, 4.538, -4.758], [-6.291, -3.632, -2.798], [-1.573, 4.54, -2.798], [-4.718, -0.908, -2.798], [-6.291, 1.816, -2.798], [-1.573, -0.908, -2.798], [-3.145, 1.816, -2.798], [-4.718, 4.54, -2.798], [-4.718, -2.724, -2.226], [-6.291, 0.0, -2.226], [-3.145, 0.0, -2.226], [-4.718, 2.724, -2.226], [0.0, 0.0, -2.226], [-1.573, 2.724, -2.226], [-3.145, 5.448, -2.226], [-4.718, -2.724, -0.334], [-6.291, 0.0, -0.334], [-3.145, 0.0, -0.334], [-4.718, 2.724, -0.334], [0.0, 0.0, -0.334], [-1.573, 2.724, -0.334], [-3.145, 5.448, -0.334], [-6.291, -3.632, 0.334], [-1.573, 4.54, 0.334], [-4.718, -0.908, 0.334], [-6.291, 1.816, 0.334], [-1.573, -0.908, 0.334], [-3.145, 1.816, 0.334], [-4.718, 4.54, 0.334], [-6.291, -3.632, 2.3], [-1.573, 4.54, 2.3], [-4.718, -0.908, 2.3], [-6.291, 1.816, 2.3], [-1.573, -0.908, 2.3], [-3.145, 1.816, 2.3], [-4.718, 4.54, 2.3], [-4.718, -2.724, 2.872], [-6.291, 0.0, 2.872], [-3.145, 0.0, 2.872], [-4.718, 2.724, 2.872], [0.0, 0.0, 2.872], [-1.573, 2.724, 2.872], [-3.145, 5.448, 2.872], [-4.705, -2.727, 4.772], [-6.28, 0.01, 4.774], [-3.154, -0.009, 4.781], [-4.734, 2.734, 4.783], [-0.002, -0.02, 4.773], [-1.576, 2.726, 5.013], [-3.151, 5.465, 4.772], [-6.208, -3.689, 5.393], [-1.573, 4.646, 5.402], [-4.727, -0.92, 5.412], [-6.295, 1.816, 5.429], [-1.58, -0.899, 5.425], [-3.23, 1.775, 5.38], [-4.702, 4.549, 5.418], [-1.562, 2.731, 7.291], [-4.715, -0.913, 7.363], [-4.711, 4.557, 7.371], [-6.296, 1.814, 7.391], [-1.577, -0.92, 7.384], [-6.274, -3.664, 7.459], [-3.169, 1.816, 7.539], [-1.564, 4.57, 7.478], [-3.149, -0.091, 7.974], [-7.874, 2.649, 7.995], [-4.679, -2.7, 7.946], [-3.186, 5.473, 7.999], [-4.813, 2.794, 7.989], [-6.222, 0.026, 7.99], [-3.1, 1.866, 9.782], [-6.288, -3.625, 10.031], [-1.551, 4.538, 10.072], [-4.681, -2.724, 9.813], [-3.145, -0.016, 9.874], [-4.73, 2.784, 9.886], [-6.222, -0.011, 9.879], [-7.871, 2.688, 9.893], [-1.585, -0.855, 10.723], [-3.147, 5.501, 9.907], [-1.576, 2.716, 10.454], [-4.717, -0.993, 10.746], [-4.71, 4.58, 10.785], [-6.253, 1.801, 10.83], [-3.574, 1.357, 12.749], [-1.579, 5.462, 13.309], [-3.403, -1.98, 12.939], [-5.849, -4.368, 13.292], [-1.709, -0.734, 12.676], [-4.105, 3.85, 16.11], [-2.634, -0.43, 15.823], [-6.312, -2.401, 17.255], [-6.981, 1.603, 17.781], [-3.978, 5.05, 20.178], [-3.22, 0.543, 20.249]]}, "structure_relaxed_in_r2scan": {"lattice_angstrom": [[-1.573, 8.172, 0.0], [-6.291, -5.448, 0.0], [-2.7, -1.911, 35.99]], "species": ["N", "Ba", "Ba", "Ba", "Ba", "N", "N", "N", "N", "N", "N", "N", "Ga", "Ga", "Ga", "Ga", "Ga", "Ga", "Ga", "N", "N", "N", "N", "N", "N", "N", "Al", "Al", "Al", "Al", "Al", "Al", "Al", "N", "N", "N", "N", "N", "N", "N", "Ga", "Ga", "Ga", "Ga", "Ga", "Ga", "Ga", "N", "N", "N", "N", "N", "N", "N", "Al", "Al", "Al", "Al", "Al", "Al", "Al", "N", "N", "N", "N", "N", "N", "N", "Ga", "Ga", "Ga", "Ga", "Ga", "Ga", "Ga", "N", "N", "N", "N", "N", "N", "N", "Al", "Al", "Al", "Al", "Al", "Al", "Al", "N", "N", "N", "N", "N", "N", "N", "Ga", "Ga", "Ga", "Ga", "Ga", "Ga", "Ga", "Al", "N", "N", "N", "N", "N", "N", "N", "Al", "Al", "Al", "Al", "Al", "Al", "Ga", "Ga", "Ga", "N", "N", "N", "N", "N", "Ga", "N", "N", "Ga", "Ga", "Ga", "Ba", "Ba", "Ga", "Ba", "N", "Ba", "Ba", "Ba", "Ba", "Ba", "Ba"], "cartesian_positions_angstrom": [[-6.347, -4.966, -14.476], [-1.552, -0.722, -12.799], [-4.714, -4.033, -12.715], [-5.037, 0.486, -12.495], [-2.583, 3.63, -12.479], [-4.71, 2.719, -10.697], [-0.02, 0.01, -10.606], [-3.115, 5.451, -10.586], [-3.155, -0.017, -10.584], [-4.724, -2.723, -10.488], [-1.579, 2.74, -10.446], [-6.284, -0.003, -10.464], [-6.32, 1.855, -9.889], [-4.698, 4.551, -9.89], [-3.159, 1.786, -9.867], [-6.308, -3.634, -9.863], [-1.571, -0.914, -9.825], [-1.549, 4.576, -9.784], [-4.703, -0.953, -9.805], [-6.288, 1.831, -7.905], [-4.707, 4.532, -7.904], [-3.159, 1.811, -7.892], [-1.573, -0.909, -7.876], [-6.294, -3.639, -7.874], [-1.574, 4.55, -7.841], [-4.711, -0.908, -7.852], [-1.576, 2.718, -7.329], [-6.283, 0.014, -7.318], [-4.718, -2.737, -7.33], [-4.719, 2.726, -7.325], [-6.286, -5.443, -7.317], [-3.152, 5.445, -7.307], [-3.146, 0.004, -7.307], [-4.716, -2.728, -5.424], [-6.288, 0.005, -5.418], [-3.142, 0.002, -5.412], [-4.718, 2.725, -5.423], [0.001, -0.004, -5.418], [-1.575, 2.723, -5.423], [-3.15, 5.449, -5.412], [-6.292, -3.632, -4.77], [-1.572, 4.54, -4.77], [-4.717, -0.91, -4.769], [-6.289, 1.818, -4.763], [-1.571, -0.907, -4.762], [-3.146, 1.819, -4.764], [-4.721, 4.539, -4.763], [-6.291, -3.632, -2.798], [-1.573, 4.54, -2.798], [-4.718, -0.908, -2.798], [-6.291, 1.816, -2.798], [-1.573, -0.908, -2.798], [-3.145, 1.816, -2.798], [-4.718, 4.54, -2.798], [-4.718, -2.724, -2.226], [-6.291, 0.0, -2.226], [-3.145, 0.0, -2.226], [-4.718, 2.724, -2.226], [0.0, 0.0, -2.226], [-1.573, 2.724, -2.226], [-3.145, 5.448, -2.226], [-4.718, -2.724, -0.334], [-6.291, 0.0, -0.334], [-3.145, 0.0, -0.334], [-4.718, 2.724, -0.334], [0.0, 0.0, -0.334], [-1.573, 2.724, -0.334], [-3.145, 5.448, -0.334], [-6.291, -3.632, 0.334], [-1.573, 4.54, 0.334], [-4.718, -0.908, 0.334], [-6.291, 1.816, 0.334], [-1.573, -0.908, 0.334], [-3.145, 1.816, 0.334], [-4.718, 4.54, 0.334], [-6.291, -3.632, 2.3], [-1.573, 4.54, 2.3], [-4.718, -0.908, 2.3], [-6.291, 1.816, 2.3], [-1.573, -0.908, 2.3], [-3.145, 1.816, 2.3], [-4.718, 4.54, 2.3], [-4.718, -2.724, 2.872], [-6.291, 0.0, 2.872], [-3.145, 0.0, 2.872], [-4.718, 2.724, 2.872], [0.0, 0.0, 2.872], [-1.573, 2.724, 2.872], [-3.145, 5.448, 2.872], [-4.715, -2.726, 4.769], [-6.288, 0.004, 4.76], [-3.145, 0.001, 4.781], [-4.72, 2.723, 4.782], [-0.001, -0.008, 4.768], [-1.578, 2.722, 4.798], [-3.146, 5.453, 4.758], [-6.277, -3.648, 5.413], [-1.572, 4.567, 5.417], [-4.729, -0.907, 5.42], [-6.296, 1.809, 5.434], [-1.571, -0.916, 5.431], [-3.161, 1.808, 5.431], [-4.705, 4.548, 5.424], [-1.536, 2.779, 7.821], [-4.733, -0.91, 7.374], [-4.696, 4.562, 7.381], [-6.306, 1.808, 7.395], [-1.572, -0.93, 7.392], [-6.269, -3.656, 7.391], [-3.173, 1.808, 7.471], [-1.563, 4.581, 7.366], [-3.152, -0.095, 7.96], [-7.874, 2.673, 7.986], [-4.683, -2.707, 7.933], [-3.125, 5.446, 8.049], [-4.81, 2.784, 7.964], [-6.283, 0.004, 8.041], [-3.156, 1.833, 9.778], [-6.286, -3.612, 10.084], [-1.552, 4.486, 10.744], [-4.679, -2.712, 9.816], [-3.143, -0.033, 9.878], [-4.746, 2.792, 9.887], [-6.268, -0.011, 9.913], [-7.858, 2.698, 9.904], [-1.559, -0.884, 10.734], [-3.113, 5.488, 9.932], [-1.56, 2.766, 9.71], [-4.743, -0.957, 10.723], [-4.681, 4.622, 10.73], [-6.272, 1.783, 10.806], [-3.525, 1.455, 12.76], [-1.338, 5.77, 13.697], [-3.258, -1.962, 12.97], [-5.849, -4.061, 13.187], [-1.706, -0.66, 12.688], [-4.276, 3.915, 15.89], [-2.517, -0.353, 15.805], [-6.26, -2.247, 17.563], [-6.992, 1.837, 18.04], [-3.8, 4.957, 19.946], [-3.311, 0.434, 20.046]]}}], "notes_on_the_results": {"notes": ["in 1 of its 3 cells the two crystals have mixed, so the interface isn't abrupt: the barrier there is that of the mixed layer found, and not of the contact's own crystal and face, and the interface energy includes the heat of that reaction, as far as this thin cell and short search let it go", "the search could add or remove atoms at the chemical potentials given, as if from a reservoir, and the interface energy includes what that gained; had the two crystals been their only source, with pure elements left over or the alloy's proportions shifted, the same cells would give 0.63 J/m², or less if those elements reacted in turn"]}, "run_times": ["structure search with the learned potential PET-MAD, 3 runs (139 to 165 atoms): 462 to 625 s each on 16 vCPUs (AMD EPYC, Intel Xeon).", "r²SCAN relaxation in our DFT code, 3 runs (139 to 165 atoms): 291 to 538 s each on 16 vCPUs (AMD EPYC).", "r²SCAN single point in our DFT code (165 atoms): 870 s on 16 vCPUs (AMD EPYC).", "r²SCAN single point in our DFT code, 2 runs (139 to 142 atoms): 98 to 119 s each on 16 vCPUs (AMD EPYC)."]}